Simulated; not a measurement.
{"formula": "Ba5Te4Se", "space_group": "Immm", "property": "band gap under pressure", "method": {"name": "r²SCAN+rVV10, from cells of slightly less and more volume with the shape and atoms relaxed, at 0 K", "program": "dft", "known_error": "In our tests of r²SCAN on nine mostly stiff crystals without moments, the gap's dE/d ln V was on average 1.0 eV from the measured one and its dE/dP 7 meV per GPa, though a soft crystal's error per GPa can be many times that."}, "notes": ["The slopes leave out spin–orbit coupling, which can change them.", "The remaining notes are on the crystal's structure and ground state.", "The gap in r²SCAN+rVV10 is typically 20 to 30% too narrow, by our tests.", "With spin–orbit coupling a gap in r²SCAN+rVV10 is usually too narrow, so it needn't be nearer the real one than the gap without."], "structure": {"cell": {"a": 4.894, "b": 6.948, "c": 24.544}, "sites": [["Ba", "2a", 0, 0, 0], ["Ba", "4i", 0, 0, 0.2014], ["Ba", "4i", 0, 0, 0.4066], ["Te", "4j", 0.5, 0, 0.0997], ["Te", "4j", 0.5, 0, 0.3032], ["Se", "2d", 0.5, 0, 0.5]], "relaxed_in": "r²SCAN+rVV10", "starting_structure": "a calculated one from the Alexandria database"}, "values": {"gap_slope_with_pressure_meV_per_GPa": -57.8, "gap_slope_with_log_volume_eV": 1.94, "least_direct_gap_slope_with_log_volume_eV": 1.97, "hydrostatic_bulk_modulus_GPa": 33.6}, "ground_state": {"method": "r²SCAN+rVV10", "program": "dft", "energy_above_hull_meV_per_atom": 12, "band_gap_eV": 1.92, "band_gap_with_spin_orbit_eV": 1.68, "magnetic_order": "none"}, "notes_on_the_results": {"notes": ["With 2% less and more volume (steps of 0.02 in ln V), and the shape and atoms relaxed, the pressure changes by +0.70 and −0.64 GPa, which is a bulk modulus of 33.6 GPa. Each 1% of volume changes a by 0.33%, b by 0.34% and c by 0.33%.", "The r²SCAN+rVV10 gap changes by −40 meV when squeezed and by +38 meV when stretched, so dE/d ln V is 1.94 eV and dE/dP is −57.8 meV per GPa.", "The least direct gap changes by −41 meV when squeezed and by +38 meV when stretched, so its dE/d ln V is 1.97 eV and its dE/dP is −58.5 meV per GPa."]}, "run_times": {"this_property": ["r²SCAN+rVV10 relaxation in a fixed cell, 6 runs (10 atoms, 96 k-points): from 7 s (1 step) to 25 s (3 steps) on 16 vCPUs (AMD EPYC), summing to 91 s.", "r²SCAN+rVV10 single point with band energies, 3 runs (10 atoms, 25 k-points, bands at 28 k-points): 15 to 17 s each on 4 vCPUs (AMD EPYC), summing to 48 s.", "Together these used 27 vCPU-minutes."]}}